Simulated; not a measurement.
{"formula": "Pr4Si3S12", "space_group": "R3c", "property": "lattice thermal conductivity", "of": {"temperature_K": 300}, "method": {"name": "the phonons' Boltzmann equation with three-phonon, four-phonon and isotope scattering, and wave-like tunnelling between branches, on forces from r²SCAN", "program": "Our DFT code, phono3py 4.13 and FourPhonon 1.3, with our own scripts for the force constants", "known_error": "In our test of r²SCAN near 300 K on 44 crystals that are bonded in three dimensions, it lay typically 13% above single crystals' measured values and 50% above polycrystals', and one in ten was off by a factor of 2."}, "notes": ["The crystal is taken as perfectly ordered, and any mixing of its elements on one kind of site, as in a solid solution, would usually lower the conductivity, and greatly if their masses differ widely.", "The conductivity is a mean over directions, for the perfect lattice as it is at 0 K, whether or not that survives to this temperature.", "The force constants were fitted to the forces in 48 randomly displaced supercells, with Born charges found by perturbation theory in our DFT code with r²SCAN.", "The strongest bonds set the cubic forces' share, which says little of a loosely held atom.", "The carriers' medians are weighted by the heat that each mode carries, and that of the free path needn't be the product of the other two. These medians follow whichever modes still carry the heat, so more scattering can raise them.", "Branches are counted from the lowest at each wavevector.", "The phonons' mesh has 135 wavevectors, and a listed mode's share of the heat is that of all its equivalent wavevectors together. The modes nearest Γ also stand for the longer waves that the mesh misses, so their shares, and those of the lowest frequencies, depend on the mesh. The four-phonon rates are sampled at random, so the lifetime and share of a mode that is scattered mostly that way can be far off.", "Tunnelling between branches is in the conductivity, and is left out of the shares of the heat and of the medians.", "The 4f levels of Pr, which scatter phonons and hold heat in a real crystal, are left out.", "An element's sites are numbered in the order in which the structure lists them.", "Wavevectors q are in the reciprocal axes of the conventional cell. After ≡ comes the shortest equivalent one.", "Our tests of these vibrations against measurement had no crystal with a partly filled 4f shell in the core.", "The remaining notes are on the crystal's structure and ground state.", "A real form can lie above another if it is made at high pressure or temperature. DFT can also misrank two forms, as r²SCAN puts rutile above anatase, and hcp Co above bcc.", "Pr is calculated as trivalent, with its 4f electrons held in the core, so their moment and levels are left out. Its PAW file is pslibrary's, regenerated with an added f projector that was set by agreement with VASP.", "The gap in r²SCAN is usually too narrow, but the 4f levels that are left out, above all Pr's and Tb's, can really lie inside a wide gap, and make the real one narrower still."], "values": {"conductivity_W_per_m_K": 0.56, "conductivity_by_axis_W_per_m_K": {"a": 0.43, "b": 0.43, "c": 0.83}, "isotopically_pure_conductivity_W_per_m_K": 0.57, "conductivity_in_100_nm_grains_W_per_m_K": 0.52, "conductivity_by_axis_within_one_100_nm_grain_W_per_m_K": {"a": 0.4, "b": 0.4, "c": 0.75}, "frequency_below_which_heat_is_carried_in_100_nm_grains_cm-1": {"50%": 42, "90%": 136}, "percent_of_heat_by_the_lowest_three_branches_in_100_nm_grains": 43, "lattice_thermal_diffusivity_mm2_per_s": 0.35, "isochoric_heat_capacity_MJ_per_m3_K": 1.6, "heat_carriers": {"median_free_path_nm": 5.2, "median_speed_km_per_s": 1.7, "median_lifetime_ps": 3.6, "percent_of_heat_capacity_that_carries_half_the_heat": 0.74}, "frequency_below_which_heat_is_carried_cm-1": {"50%": 41, "90%": 123}, "percent_of_heat_by_frequency_cm-1": {"0 to 25": 18, "25 to 50": 50, "50 to 75": 13, "75 to 100": 7, "100 to 125": 3, "125 to 150": 2, "150 to 175": 1, "175 to 200": 1, "200 to 225": 1, "over 225": 5}, "percent_of_heat_by_branch": {"1": 16, "2": 23, "3": 5, "4": 8, "5": 14, "6": 2, "7 to 114": 32}, "modes_that_carry_the_most_heat": [{"branch": 5, "at": "q = (0, 0, 1/5)", "equivalent_wavevectors": 2, "frequency_cm-1": 42, "speed_km_per_s": 4.7, "lifetime_ps": 10, "percent_of_heat": 10.9}, {"branch": 2, "at": "q = (1/3, 0, 0)", "equivalent_wavevectors": 6, "frequency_cm-1": 16, "speed_km_per_s": 2.3, "lifetime_ps": 16, "percent_of_heat": 8.4}, {"branch": 7, "at": "q = (0, 1/3, 1/5)", "equivalent_wavevectors": 6, "frequency_cm-1": 51, "speed_km_per_s": 2.9, "lifetime_ps": 4.2, "percent_of_heat": 3.9}, {"branch": 2, "at": "q = (0, 1/3, 1/5)", "equivalent_wavevectors": 6, "frequency_cm-1": 26, "speed_km_per_s": 2.4, "lifetime_ps": 6.0, "percent_of_heat": 3.6}, {"branch": 1, "at": "q = (0, 1/3, 1/5)", "equivalent_wavevectors": 6, "frequency_cm-1": 26, "speed_km_per_s": 2.1, "lifetime_ps": 6.9, "percent_of_heat": 3.4}, {"branch": 4, "at": "q = (1/3, 0, 0)", "equivalent_wavevectors": 6, "frequency_cm-1": 29, "speed_km_per_s": 2.5, "lifetime_ps": 5.0, "percent_of_heat": 3.2}, {"branch": 2, "at": "q = (1/3, 0, 1/5)", "equivalent_wavevectors": 6, "frequency_cm-1": 27, "speed_km_per_s": 1.9, "lifetime_ps": 7.0, "percent_of_heat": 2.8}, {"branch": 1, "at": "q = (1/3, 0, 1/5)", "equivalent_wavevectors": 6, "frequency_cm-1": 23, "speed_km_per_s": 2.4, "lifetime_ps": 3.6, "percent_of_heat": 2.2}], "heat_capacity_weighted_anharmonic_linewidth_percent_of_frequency": 3.2, "cubic_forces_at_classical_thermal_displacements_percent_of_harmonic": 16, "four_phonon_percent_of_heat_carrying_phonons_scattering": 22, "tunnelling_percent_of_conductivity": 40}, "structure": {"cell": {"a": 19.301, "c": 8.021}, "sites": [["Pr", "6a", 0, 0, 0], ["Pr", "18b", 0.0034, 0.232, 0.2079], ["Si", "18b", 0.1476, 0.4673, 0.3237], ["S", "18b", 0.0002, 0.2674, 0.8486], ["S", "18b", 0.0832, 0.2015, 0.5077], ["S", "18b", 0.1257, 0.0602, 0.7498], ["S", "18b", 0.1537, 0.3813, 0.1702]], "relaxed_in": "r²SCAN", "starting_structure": "a calculated one from the Materials Project"}, "ground_state": {"method": "r²SCAN", "program": "our DFT code", "energy_above_hull_meV_per_atom": 14, "magnetic_order_without_4f_moments": "none"}, "notes_on_the_results": {"notes": ["The conductivity would be 21% higher without four-phonon scattering, and 1% lower in the relaxation-time approximation.", "Our own correction for the longest sound waves, which phono3py's mesh samples poorly, gives 11% of the conductivity.", "The grains' walls are taken to scatter every phonon. The conductivity in grains includes 0.23 W/(m K) of tunnelling, which was calculated again with the walls' scattering added to the modes' widths. The values by axis within one grain include tunnelling.", "Tunnelling isn't calculated again for the mean values without four-phonon scattering and with one isotope of each element, but is held at 0.23 W/(m K).", "By the fitted force constants, the lowest optical mode at Γ is 24 cm⁻¹, with 75% of its kinetic energy on Pr (73% on Pr2) and 23% on S; and the lowest mode of the waves that double the cell, at q = (0, 1/2, 1) ≡ (1/2, 1/2, 0), is 27 cm⁻¹, with 76% of its kinetic energy on Pr (70% on Pr2) and 20% on S. Under 40 cm⁻¹ the fit can be off by tens of cm⁻¹, and can hide a weak instability. A mode can be low because its atoms are heavy, so these shares needn't show which atom is held most loosely.", "A separate calculation of its harmonic spectrum, by frozen waves, found no imaginary mode at its own wavevectors.", "The remaining notes are on the crystal's structure and ground state.", "The crystal lies 14 meV per atom above another structure of this formula, one built by analogy with a form of Gd₄Si₃S₁₂, in space group P2_1/c."]}, "run_times": {"this_property": ["Drawing of randomly displaced supercells: 3 s on 4 vCPUs (AMD EPYC).", "Our DFT code, r²SCAN single point, 52 runs: from 12 s (114 atoms, 4 k-points) to 4.0 min (190 atoms, 2×2×2 k-mesh) on 16 vCPUs, summing to 47 min.", "Our DFT code, r²SCAN DFPT permittivity and Born charges with their ground state (38 atoms, 28 k-points, 192-point k-mesh for the field's response in a reduced basis): 16 min on 16 vCPUs (Intel Xeon).", "phono3py and FourPhonon, phonon Boltzmann transport with three-phonon scattering and randomly sampled four-phonon processes, after a fit of force constants to given forces (38 atoms, 135 three-phonon q-points): 7.4 min on 16 vCPUs (AMD EPYC).", "Together these used 19 vCPU-hours."]}}